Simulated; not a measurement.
{"formula": "Al5O8", "space_group": "P6_3mc", "property": "plasma frequency and Fermi velocity", "method": {"name": "r²SCAN", "program": "The DFT code and BoltzTraP2 26.3.1", "known_error": "In our tests on 28 metals, its plasma frequencies missed the measured ones by 13% in the median and were mostly too high, most of all in the magnets Fe and FeSn, at 1.7 and 2.6 times the measured."}, "notes": ["BoltzTraP2 interpolated the bands from 488 irreducible k-points. The sums over the Fermi surface are at 300 K, without spin–orbit coupling. The plasma frequency is Drude's, unscreened. All electrons are taken to have one mean free path λ, which isn't calculated. Correlations that make electrons heavier are left out.", "These are the figures of the magnetic order that is given, and can change much with that order.", "The remaining notes are on the crystal's structure and ground state.", "Without a U, r²SCAN can turn an insulating oxide or halide with moments into a metal.", "r²SCAN can give a metal moments that are too large, or that the real one lacks, and can choose the wrong order."], "caution": "The crystal's structure or ground state is in some doubt; see the notes after the results.", "structure": {"cell": {"a": 5.541, "c": 8.939}, "sites": [["Al", "2b", "1/3", "2/3", 0], ["Al", "2b", "1/3", "2/3", 0.4127], ["Al", "6c", 0.1617, 0.8383, 0.688], ["O", "2a", 0, 0, 0.087], ["O", "2b", "1/3", "2/3", 0.7978], ["O", "6c", 0.1714, 0.8286, 0.2995], ["O", "6c", 0.4876, 0.5124, 0.5585]], "relaxed_in": "r²SCAN", "starting_structure": "a calculated one from the Alexandria database"}, "values": {"plasma_frequency_eV": 0.85, "rms_fermi_velocity_1e5_m_per_s": 0.84, "resistivity_times_mean_free_path_1e-16_ohm_m2": 65.8, "lowest_plasma_frequency_eV": 0.6, "highest_plasma_frequency_eV": 0.95, "resistivity_times_mean_free_path_along_best_axis_1e-16_ohm_m2": 53.9, "resistivity_times_mean_free_path_along_worst_axis_1e-16_ohm_m2": 118, "spin_polarisation_of_current_percent": -100}, "ground_state": {"method": "r²SCAN", "program": "dft", "energy_above_hull_meV_per_atom": 111, "magnetic_order": "ferromagnetic", "kind_of_order_is_decided_in_this_method": false}, "notes_on_the_results": {"notes": ["The plasma frequency is 0.95 eV in the ab plane and 0.60 along c, with a root mean square of 0.85.", "The resistivity times λ is 53.9 × 10⁻¹⁶ Ω m² in the ab plane and 118 along c, with a harmonic mean of 65.8.", "The mean plasma frequency is 0.00 eV for the majority spin and 0.85 eV for the minority spin, which add in squares. In these sums the two spins have 0.00 and 0.35 states per eV and atom. With one relaxation time, the current's spin polarisation is 100%, in favour of the minority spin.", "The remaining notes are on the crystal's structure and ground state.", "The magnetic order is undecided, since the lowest states are too close to rank with confidence.", "The ground state's Fermi level lies about 0.3 eV below a gap of about 5.9 eV, with 2 holes between them for every 26 atoms."]}, "run_times": {"this_property": ["r²SCAN single point with band energies, 7 runs (26 atoms, 486 k-points, spin-polarised): from 22 s (bands at 48 k-points) to 73 s (bands at 320 k-points) on 16 vCPUs (AMD EPYC), summing to 6.0 min.", "BoltzTraP2, band interpolation and Boltzmann transport, 4 runs (26 atoms, 7 bands): from 3 s (48 irreducible k-points) to 6 s (488 irreducible k-points) on 4 vCPUs (AMD EPYC), summing to 16 s.", "Together these used 96 vCPU-minutes."]}}